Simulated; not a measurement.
{"formula": "La6Mg23Ru", "space_group": "Fm-3m", "property": "optical response and colour of a metal", "method": {"name": "r²SCAN", "program": "dft", "known_error": "In our tests on 21 metals, its reflectance near 633 nm missed the measured one by 4 percentage points in the median, but by 19 to 28 in copper, TiN and AuAl₂, and in an earlier test by 38 in VN."}, "notes": ["The spectrum is that of independent particles, without local fields or spin–orbit coupling. The free electrons' damping isn't calculated, but taken as 0.1 eV. The transitions between bands are smeared by 0.1 eV, and their lifetimes, which would smooth peaks and dips, are left out.", "A reflectance is a flat surface's at normal incidence, and the colour is that of its mirror reflection in daylight. They and ε are means over polarisations. The film is free-standing and has that mean ε, and the sunlight is AM1.5G. The sphere is far smaller than the wavelength, and a value for a range is a mean over photon energy. The dip is the lowest clear local minimum from 390 to 750 nm, and its place is only rough.", "r²SCAN misplaces the f levels of La, so the transitions from or to them are unreliable.", "The lowest plasmon is taken as the first energy at which ε₁ rises through zero with an ε₂ under 2, or under 5 if that zero is sharp. The strongest peak of energy loss can lie far higher. Over 8 eV ε₁ often grazes zero, so the plasmon can be many eV wide, and another zero could have counted. Its energy hasn't been tested against measurement."], "values": {"unscreened_plasma_energy_of_free_electrons_eV": 1.97, "lowest_plasmon_eV": 10.76, "interband_onset_eV": null, "reflectance_percent": {"450 nm": 64, "550 nm": 70, "633 nm": 71, "650 nm": 70}, "permittivity_at_633_nm": {"ε1": -15, "ε2": 22}, "dip_in_reflectance": {"wavelength_nm": 430, "reflectance_percent": 62}, "interband_ε2": {"0.5 eV": 88, "0.75 eV": 74, "1 eV": 57, "1.25 eV": 40, "1.5 eV": 33, "2 eV": 21, "3 eV": 10, "5 eV": 2.5}, "plasmonic_quality_−ε1/ε2_at_633_nm": 0.7, "colour_CIELAB": {"L*": 87, "a*": 0, "b*": 5, "C*": 5}, "sunlight_absorbed_by_an_opaque_piece_percent": 30, "daylight_through_a_10_nm_film_percent": 24, "absorption_of_a_small_sphere_in_water_um2_per_um3": {"400 to 700 nm": 16, "700 to 1350 nm": 3.6}, "mean_interband_ε2_from_800_to_2500_nm": 56}, "structure": {"cell": {"a": 14.637}, "sites": [["La", "24e", 0.3042, 0, 0], ["Mg", "4a", 0, 0, 0], ["Mg", "24d", 0, 0.25, 0.25], ["Mg", "32f", 0.1213, 0.1213, 0.1213], ["Mg", "32f", 0.3263, 0.3263, 0.3263], ["Ru", "4b", 0.5, 0.5, 0.5]], "relaxed_in": "r²SCAN", "starting_structure": "a calculated one from the Alexandria database"}, "ground_state": {"method": "r²SCAN", "program": "dft", "energy_above_hull_meV_per_atom": 0, "magnetic_order": "none"}, "notes_on_the_results": {"notes": ["With the transitions between bands, the lowest plasmon lies at 10.76 eV, where the mean ε₁ rises through zero and ε₂, with the free electrons' part, is 0.21.", "The mean ε₂ of the transitions between bands is already over 1 at 0.3 eV, the lowest energy that is looked at, so no onset is given. A clear window, in which it stays under 1 just above the plasmon, is looked for only where the plasmon lies under 5 eV.", "The absorption of a small sphere of it in water has no strong, clear peak between 0.5 and 5 eV, but rises to 189 μm² per μm³ by 5 eV. The sphere's plasmon needs ε₁ near −3.5 and a small ε₂."]}, "run_times": {"this_property": ["r²SCAN single point with independent-particle optics (30 atoms, 5×5×5 k-mesh, 448 bands, k·p interpolation between the k-points): 2.4 min on 16 vCPUs (Intel Xeon)."]}}